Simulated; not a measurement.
{"material": "amorphous Si₈₇B₁₃ oxynitride with 79% N", "family": "silicate glasses and oxynitrides", "design": {"base": "Si", "second": "B", "second_percent": 13, "third": null, "third_percent": 0, "fourth": null, "fourth_percent": 0, "nitrogen": 79}, "nominal_atomic_percent": {"B": 5.45, "N": 45.91, "O": 12.2, "Si": 36.45}, "method": "One cell of this glass, which learned potentials quenched from the melt and DFT then relaxed. One cell's values scatter about the glass's. Springs kept the hot anions from pairing. So fast a quench leaves more disorder than a real glass has, and the composition may really crystallise or unmix. VASP then calculated the cells in r²SCAN+rVV10 at one k-point, without spin. A cell counts as relaxed if no force is over 0.15 eV/Å. A learned potential proposes how the ions follow a strain or a field, and directions in which it slides are pinned. That can leave one cell's modulus a fifth too high. The moduli are Voigt's averages, an upper bound. Neighbours are counted within 1.32 times the cation's usual distance to its three nearest anions, and their means are over the cations. The mean bond length averages each kind of bond's median. The formation energy is from the elements' crystals and molecules, whose runs had their own cutoff and k-meshes, with no correction. The electrons' responses are plain r²SCAN's. The spectrum is of independent electrons on a finer mesh, with the empty bands raised by HSE06's shift. Tauc's line is fitted where α is 30,000 to 200,000 per cm, and no gap is given where it ends well below the cells' lowest transitions. The index is at 633 nm, from ε∞ in a finite field, with that spectrum's dispersion.", "check_against_measurements": {"summary": "Against measurements on dense films and bulk glasses of oxides and oxynitrides, this method's mean error, and its root-mean-square error in a change, were: density 1% low and 5% (45 cases); Young's modulus 18% low and 21% (29 cases); index 1% high and 3% (34 cases); dielectric constant κ 3% low and 37% (76 cases); Tauc gap 13% low and 23% (31 cases, and 1 with no value). Over amorphous materials of all sorts, they were 1% high and 2% for 50 bond lengths, and 1% high and 13% for 53 coordination numbers. No formation energy or thermal conductivity was compared.", "properties": {"density": {"bar": "met", "least_change_taken_as_resolved": "12%"}, "Young's modulus": {"bar": "missed, with an error in a change of 21% (23% among films), against a bar of 11% and 64% for predicting no change", "least_change_taken_as_resolved": "26%"}, "refractive index": {"bar": "missed, with an error in a change of 4.1% among films, against a bar of 3.5% and 19% for predicting no change", "least_change_taken_as_resolved": "7%"}, "dielectric constant κ": {"bar": "missed, with an error in a change of 37% (45% among films), against a bar of 15% and 90% for predicting no change", "least_change_taken_as_resolved": "57%"}, "Tauc gap": {"bar": "missed, with an error in a change of 23%, against a bar of 9% and 39% for predicting no change", "least_change_taken_as_resolved": "26%"}, "mean bond length": {"bar": "missed, with an error in a change of 2.7% among films, against a bar of 2% and 22% for predicting no change", "least_change_taken_as_resolved": "4%"}, "mean coordination number": {"bar": "missed, with an error in a change of 13% (15% among films), against a bar of 10% and 69% for predicting no change", "least_change_taken_as_resolved": "17%"}}}, "atoms_in_the_cell": {"B": 6, "N": 46, "O": 12, "Si": 36}, "density_g_per_cm3": 2.786, "youngs_modulus_gpa": 192.028, "mean_coordination": 3.905, "mean_bond_length_angstrom": 1.694, "formation_energy_ev_per_atom": -1.321, "bulk_modulus_gpa": 108.638, "shear_modulus_gpa": 79.653, "failures": [], "structure_from_the_learned_potential": {"cubic_cell_side_angstrom": 10.457, "positions_angstrom": {"B": [[0.894, 3.348, 7.699], [3.31, 8.612, 2.898], [7.662, 9.156, 0.408], [6.527, 6.295, 7.777], [2.297, 9.397, 7.974], [9.201, 7.987, 0.748]], "N": [[3.436, 10.182, 8.278], [10.013, 1.942, 10.019], [9.877, 2.78, 4.164], [10.436, 7.474, 8.091], [8.821, 8.262, 9.8], [0.145, 7.714, 0.77], [7.696, 6.989, 7.283], [7.661, 2.978, 9.051], [2.234, 1.971, 4.455], [0.448, 5.525, 2.886], [8.685, 0.027, 3.779], [1.705, 2.899, 6.61], [1.5, 9.38, 9.263], [5.47, 3.132, 7.594], [3.062, 4.314, 2.978], [8.12, 2.082, 1.875], [6.29, 9.247, 7.123], [1.323, 3.032, 1.798], [2.888, 9.589, 3.847], [4.802, 8.369, 2.466], [4.295, 7.569, 5.044], [2.476, 1.42, 0.065], [4.1, 10.095, 0.51], [5.424, 5.965, 6.981], [4.111, 7.466, 10.243], [1.441, 6.521, 5.575], [5.864, 3.532, 2.768], [5.871, 0.761, 8.412], [5.507, 5.727, 3.956], [9.995, 2.958, 7.327], [3.654, 4.611, 6.041], [2.029, 5.551, 0.511], [5.487, 2.274, 0.292], [2.427, 7.576, 2.293], [4.675, 5.636, 1.248], [8.27, 8.489, 1.685], [6.467, 5.786, 9.182], [4.161, 10.274, 5.781], [4.596, 2.199, 5.217], [2.157, 8.653, 6.788], [3.964, 4.791, 9.13], [10.344, 0.813, 1.746], [10.076, 7.845, 3.611], [7.153, 8.1, 4.394], [3.836, 1.489, 2.594], [7.327, 1.207, 6.089]], "O": [[8.655, 9.288, 6.168], [10.224, 0.779, 5.803], [8.658, 0.601, 8.216], [7.92, 0.049, 0.204], [2.193, 6.328, 8.233], [7.295, 4.359, 0.727], [1.273, 3.937, 8.877], [6.414, 8.687, 0.073], [8.988, 5.476, 9.214], [8.142, 4.774, 3.168], [9.565, 5.38, 5.086], [6.898, 3.752, 5.346]], "Si": [[7.336, 8.301, 6.169], [5.56, 7.611, 3.816], [4.845, 10.251, 7.359], [8.556, 8.761, 3.363], [4.963, 8.674, 0.719], [6.749, 4.429, 3.906], [1.675, 4.662, 1.945], [0.177, 6.517, 4.612], [6.088, 2.475, 6.03], [3.69, 0.786, 4.363], [9.128, 2.168, 8.553], [4.555, 5.96, 5.513], [4.971, 5.897, 10.02], [3.246, 6.676, 1.054], [2.288, 5.121, 9.295], [4.578, 4.557, 7.539], [8.881, 6.981, 8.521], [2.599, 2.605, 2.927], [3.108, 3.016, 5.612], [1.366, 7.149, 7.087], [0.265, 2.319, 5.773], [9.336, 1.47, 3.014], [9.608, 4.442, 3.757], [0.677, 7.33, 2.317], [4.106, 1.302, 0.945], [7.216, 0.219, 7.556], [8.701, 0.319, 5.451], [2.825, 10.344, 9.854], [3.227, 8.891, 5.418], [4.663, 4.724, 2.63], [6.02, 2.314, 9.037], [8.978, 1.143, 0.695], [7.67, 4.621, 9.639], [0.205, 8.348, 9.561], [6.713, 2.967, 1.407], [0.905, 1.815, 0.672]]}}, "structure_relaxed_by_dft": {"cubic_cell_side_angstrom": 10.446, "positions_angstrom": {"B": [[0.896, 3.339, 7.697], [3.308, 8.608, 2.884], [7.658, 9.136, 0.391], [6.515, 6.301, 7.769], [2.287, 9.381, 7.961], [9.182, 7.963, 0.774]], "N": [[3.426, 10.169, 8.271], [10.008, 1.93, 9.994], [9.876, 2.781, 4.157], [10.422, 7.474, 8.082], [8.809, 8.245, 9.8], [0.14, 7.706, 0.794], [7.695, 6.968, 7.265], [7.654, 2.979, 9.042], [2.223, 1.971, 4.461], [0.443, 5.517, 2.892], [8.67, 0.037, 3.779], [1.725, 2.905, 6.609], [1.492, 9.364, 9.263], [5.467, 3.138, 7.577], [3.053, 4.316, 2.978], [8.113, 2.08, 1.866], [6.283, 9.232, 7.114], [1.323, 3.027, 1.789], [2.883, 9.586, 3.834], [4.802, 8.375, 2.452], [4.275, 7.565, 5.014], [2.471, 1.412, 0.066], [4.096, 10.084, 0.505], [5.399, 5.993, 6.985], [4.097, 7.46, 10.224], [1.434, 6.476, 5.582], [5.856, 3.525, 2.77], [5.86, 0.768, 8.383], [5.517, 5.733, 3.949], [10.0, 2.933, 7.305], [3.672, 4.608, 6.021], [2.02, 5.544, 0.515], [5.475, 2.276, 0.285], [2.43, 7.562, 2.306], [4.666, 5.633, 1.249], [8.251, 8.485, 1.69], [6.462, 5.789, 9.173], [4.159, 10.263, 5.779], [4.593, 2.191, 5.206], [2.142, 8.637, 6.775], [3.958, 4.774, 9.129], [10.335, 0.813, 1.74], [10.055, 7.842, 3.625], [7.142, 8.101, 4.388], [3.83, 1.494, 2.591], [7.332, 1.21, 6.083]], "O": [[8.649, 9.281, 6.17], [10.246, 0.761, 5.786], [8.652, 0.599, 8.204], [7.901, 0.051, 0.202], [2.179, 6.309, 8.233], [7.279, 4.358, 0.726], [1.271, 3.913, 8.887], [6.409, 8.66, 0.051], [8.985, 5.471, 9.217], [8.141, 4.774, 3.151], [9.52, 5.387, 5.095], [6.903, 3.747, 5.33]], "Si": [[7.331, 8.286, 6.164], [5.554, 7.617, 3.804], [4.84, 10.227, 7.358], [8.539, 8.767, 3.365], [4.961, 8.662, 0.703], [6.748, 4.429, 3.892], [1.662, 4.658, 1.947], [0.149, 6.526, 4.642], [6.087, 2.47, 6.018], [3.677, 0.78, 4.358], [9.119, 2.167, 8.533], [4.554, 5.968, 5.506], [4.964, 5.893, 10.009], [3.234, 6.671, 1.053], [2.284, 5.102, 9.296], [4.573, 4.562, 7.534], [8.871, 6.977, 8.513], [2.59, 2.606, 2.926], [3.121, 3.018, 5.612], [1.359, 7.134, 7.085], [0.317, 2.3, 5.741], [9.328, 1.471, 3.009], [9.6, 4.444, 3.761], [0.677, 7.321, 2.337], [4.098, 1.301, 0.943], [7.212, 0.215, 7.543], [8.71, 0.325, 5.45], [2.819, 10.327, 9.842], [3.209, 8.887, 5.409], [4.658, 4.719, 2.629], [6.01, 2.318, 9.019], [8.97, 1.138, 0.685], [7.66, 4.621, 9.631], [0.206, 8.322, 9.569], [6.702, 2.961, 1.405], [0.9, 1.812, 0.663]]}}, "run_times": ["melt and quench on the learned potential PET-MAD-S 1.6 (with VASP's single points, to correct its pressure), 6 runs (98 to 100 atoms): 4,771 to 10,368 s each on 4 vCPUs (AMD EPYC, Intel Xeon).", "r²SCAN+rVV10 relaxation in VASP, 6 runs (98 to 100 atoms): 170 to 352 s each on 16 vCPUs (AMD EPYC, Intel Xeon).", "r²SCAN response to a field in VASP, 4 runs (98 to 100 atoms): 615 to 1,773 s each on 16 vCPUs (AMD EPYC, Intel Xeon).", "r²SCAN+rVV10 force constants in VASP, 4 runs (98 to 100 atoms): 421 to 638 s each on 16 vCPUs (AMD EPYC, Intel Xeon).", "r²SCAN+rVV10 elastic constants in VASP, 6 runs (98 to 100 atoms): 502 to 1,326 s each on 16 vCPUs (AMD EPYC, Intel Xeon).", "HSE06 levels in VASP, 4 runs (98 to 100 atoms): 105 to 160 s each on 16 vCPUs (AMD EPYC).", "r²SCAN optical spectrum in VASP, 4 runs (98 to 100 atoms): 342 to 842 s each on 16 vCPUs (AMD EPYC, Intel Xeon)."]}